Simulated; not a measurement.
{"formula": "C4H9FeN2O2S", "space_group": "C2/m", "property": "magnetic ground state among collinear orders", "method": {"name": "r²SCAN+rVV10", "program": "dft", "known_error": "On insulators without a U in our tests, it told rightly whether a magnet has a net moment or is an antiferromagnet in 124 of 135, missed measured ordered moments by 0.4 μB on average, and gave an order to 9 of 22 that really have none. Its competing phases and elements may have used any of our builds. Put on one zero, their energies agreed within 0.13 meV per atom in nine of ten, but about one magnetic run in fifty ended in another state."}, "notes": ["The moments are spins alone, and a site's is that within a sphere whose radius is about 0.4 of its atom's shortest bond.", "Without a U, the gap in r²SCAN+rVV10 of a compound with moments on an open d shell can be several times too narrow."], "caution": "Some of these results are doubtful; see the notes after them.", "structure": {"cell": {"a": 11.599, "b": 12.212, "c": 5.632, "beta": 109.18}, "sites": [["N", "8j", 0.069, 0.1779, 0.2556], ["H", "4i", 0.3888, 0, 0.5214], ["H", "8j", 0.0569, 0.3955, 0.8102], ["H", "8j", 0.1575, 0.3947, 0.1247], ["H", "8j", 0.196, 0.3232, 0.8869], ["H", "8j", 0.2499, 0.4276, 0.5498], ["Fe", "4g", 0, 0.1084, 0], ["C", "4i", 0.2874, 0, 0.131], ["C", "4i", 0.2926, 0, 0.4031], ["C", "8j", 0.1529, 0.3969, 0.9284], ["O", "8j", 0.1111, 0.2417, 0.4148], ["S", "4i", 0.1288, 0, 0.8984]], "relaxed_in": "r²SCAN+rVV10", "starting_structure": "a measured one from the Crystallography Open Database"}, "values": {"magnetic_order": "antiferromagnetic", "kind_of_order_is_decided_in_this_method": true, "net_moment_μB_per_formula_unit": 0.0, "site_moments_μB": {"N": [0.06, -0.06], "Fe": [0.7, -0.7], "O": [0.07, -0.07]}, "list_of_orders": [{"order": "spins opposed in all of the Fe–Fe pairs at 2.65 Å, all at 5.63 Å and none at 6.75 Å", "energy_meV_per_magnetic_atom": -6.4}, {"order": "the ground state's order (spins opposed in all of the Fe–Fe pairs at 2.65 Å, none at 5.63 Å and all at 6.75 Å)", "energy_meV_per_magnetic_atom": -6.4}, {"order": "spins opposed in all of the Fe–Fe pairs at 2.65 Å, all at 5.63 Å and half at 6.75 Å", "energy_meV_per_magnetic_atom": -6.4}, {"order": "spins opposed in all of the Fe–Fe pairs at 2.65 Å, none at 5.63 Å and none at 6.75 Å", "energy_meV_per_magnetic_atom": -6.4}, {"order": "no moments", "energy_meV_per_magnetic_atom": 0}]}, "ground_state": {"method": "r²SCAN+rVV10", "program": "dft", "energy_above_hull_meV_per_atom": 332}, "notes_on_the_results": {"notes": ["By their coarse meshes of k-points, the list's energies can be several meV off.", "Some of its opposed spins lie within one molecule or ion, so they may only be paired there, with no long-range order.", "Its volume ends 6% smaller than in the measured structure from which it began. The calculation leaves out thermal and zero-point expansion.", "Spins are opposed in all of the Fe–Fe pairs at 2.65 Å. The spins form alternating (010) layers, 2.6 to 3.5 Å apart.", "This is the lowest state found from 20 collinear starts. The list's distances and energies, per Fe, are from rougher runs with fewer k-points, on one structure close to the final one. With the two compared states relaxed and with the full k-points, this state lies 308 meV per Fe below parallel spins."]}}